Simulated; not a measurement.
{"formula": "Sr3Fe2RhO9", "space_group": "P4/mmm", "property": "electric field gradients and quadrupole couplings", "method": {"name": "r²SCAN+U (U = 2.5 eV on Fe)", "program": "dft", "known_error": "In our tests on 74 crystals, none a known magnet or with a U, 83 quadrupole couplings lay typically 10% from the measured ones, but small ones can be far off, and in four salts with nearly degenerate d orbitals Fe's Mössbauer splittings were mostly 1.6 to 3 times too large."}, "notes": ["The gradients are for atoms at rest. Vzz is the tensor's principal value of largest size. A coupling is the size of eQVzz/h, for the isotope's tabulated quadrupole moment Q (Stone, IAEA, INDC(NDS)-0833, 2021). A site's number counts its element's sites in the structure's order.", "The gradients are those of the magnetic state, whose order, uneven filling of the orbitals or slight distortion can give a site a gradient or an asymmetry that the structure's symmetry forbids. Where it makes a site's atoms differ, the largest is given. An NQR line leaves out the hyperfine field of that order, which would split it.", "The remaining notes are on the crystal's structure and ground state.", "r²SCAN+U can choose the wrong magnetic order, or give one to a crystal that really has none."], "caution": "Some of these results are doubtful; see the notes after them.", "structure": {"cell": {"a": 3.871, "c": 11.756}, "sites": [["Sr", "1a", 0, 0, 0], ["Sr", "2g", 0, 0, 0.3231], ["Fe", "2h", 0.5, 0.5, 0.1638], ["Rh", "1d", 0.5, 0.5, 0.5], ["O", "1c", 0.5, 0.5, 0], ["O", "2e", 0, 0.5, 0.5], ["O", "2h", 0.5, 0.5, 0.3311], ["O", "4i", 0, 0.5, 0.165]], "relaxed_in": "r²SCAN+U (U = 2.5 eV on Fe)", "starting_structure": "a calculated one, made by putting other elements into a structure from the Materials Project or the Crystallography Open Database and relaxing it with the learned potential PET-OMat"}, "values": {"sites": {"Sr1": {"Vzz_1e21_V_per_m2": 0.21, "asymmetry": 0.0, "isotope": "87Sr", "quadrupole_coupling_size_MHz": 1.55, "highest_NQR_line_MHz": 0.258}, "Sr2": {"Vzz_1e21_V_per_m2": 1.02, "asymmetry": 0.0, "isotope": "87Sr", "quadrupole_coupling_size_MHz": 7.53, "highest_NQR_line_MHz": 1.25}, "Fe": {"Vzz_1e21_V_per_m2": null}, "Rh": {"Vzz_1e21_V_per_m2": -4.66, "asymmetry": 0.0}, "O1": {"Vzz_1e21_V_per_m2": 13.2, "asymmetry": 0.0, "Vzz_axis": "along c (towards a neighbouring Fe)", "isotope": "17O", "quadrupole_coupling_size_MHz": 8.2, "highest_NQR_line_MHz": 2.46}, "O2": {"Vzz_1e21_V_per_m2": 13.5, "asymmetry": 0.01, "Vzz_axis": "at right angles to c (towards a neighbouring Rh)", "isotope": "17O", "quadrupole_coupling_size_MHz": 8.35, "highest_NQR_line_MHz": 2.51}, "O3": {"Vzz_1e21_V_per_m2": 13.0, "asymmetry": 0.0, "Vzz_axis": "along c (along its bonds to Fe and Rh)", "isotope": "17O", "quadrupole_coupling_size_MHz": 8.05, "highest_NQR_line_MHz": 2.42}, "O4": {"Vzz_1e21_V_per_m2": 11.3, "asymmetry": 0.05, "Vzz_axis": "at right angles to c (towards a neighbouring Fe)", "isotope": "17O", "quadrupole_coupling_size_MHz": 6.99, "highest_NQR_line_MHz": 2.1}}}, "ground_state": {"method": "r²SCAN+U", "program": "dft", "energy_above_hull_meV_per_atom": 26, "magnetic_order": "ferromagnetic"}, "notes_on_the_results": {"notes": ["In 10²¹ V/m², Vzz comes out as +0.76 (asymmetry 0.00) at Fe. That isn't given as a value, since it changes much with the k-points.", "By Löwdin's projections, O1's p orbital along the axis of Vzz holds 1.47 electrons, and the two across it 1.76 each on average; O2's p orbital along the axis of Vzz holds 1.42 electrons, and the two across it 1.73 each on average; O3's p orbital along the axis of Vzz holds 1.46 electrons, and the two across it 1.76 each on average. These counts move charge from anions to cations, so they compare only between sites with like neighbours, and to about 0.03 electron. In our tests such counts followed large changes of a gradient, but not always those of about 10%.", "At Sr1, Sr2 and Rh, a coarser mesh of k-points may change the gradient by up to a quarter, or by 0.04 × 10²¹ V/m² where it is small.", "The remaining notes are on the crystal's structure and ground state.", "Another structure of this formula, one from Alexandria in space group P-3m1, lies 13 meV per atom below the crystal.", "The Fe and Rh ions lie on a symmetry axis and, by a rough count from the net moment, may have their d level partly filled, and no run started from a Jahn–Teller distortion that alternates from ion to ion. So r²SCAN+U could have missed a gap that needs such a distortion, or an order of the orbitals or charges.", "The electrons with a U may settle in several states, and this is the lowest that a search found in this cell.", "The crystal comes out as a metal with its U, which suits insulators: a U favours moments, and an order of charges or orbitals that would open a gap can be missed.", "The ground state leaves out spin–orbit coupling, which is strong on Rh, and can change or remove the moments, and with them the order and any gap."]}, "run_times": {"this_property": ["r²SCAN+U single point with electric field gradients, 2 runs (15 atoms, spin-polarised): 45 s (486 k-points) and 62 s (1,152 k-points) on 16 vCPUs (Intel Xeon).", "r²SCAN+U single point (15 atoms, 648 k-points, spin-polarised): 52 s on 16 vCPUs (Intel Xeon).", "Together these used 42 vCPU-minutes."]}}